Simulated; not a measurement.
{"formula": "Sr2AgAu4Zn3", "space_group": "P-4m2", "property": "optical response and colour of a metal", "method": {"name": "r²SCAN", "program": "dft", "known_error": "In our tests on 21 metals, its reflectance near 633 nm missed the measured one by 4 percentage points in the median, but by 19 to 28 in copper, TiN and AuAl₂, and in an earlier test by 38 in VN."}, "notes": ["The spectrum is that of independent particles, without local fields or spin–orbit coupling. The free electrons' damping isn't calculated, but taken as 0.1 eV. The transitions between bands are smeared by 0.1 eV, and their lifetimes, which would smooth peaks and dips, are left out.", "A reflectance is a flat surface's at normal incidence, and the colour is that of its mirror reflection in daylight. They and ε are means over polarisations. The film is free-standing and has that mean ε, and the sunlight is AM1.5G. The sphere is far smaller than the wavelength, and a value for a range is a mean over photon energy. The dip is the lowest clear local minimum from 390 to 750 nm, and its place is only rough.", "r²SCAN puts the filled d bands of Au too high, so any transitions from them begin too low, in a true metal by some tenths of an eV.", "The lowest plasmon is taken as the first energy at which ε₁ rises through zero with an ε₂ under 2, or under 5 if that zero is sharp. The strongest peak of energy loss can lie far higher. Over 8 eV ε₁ often grazes zero, so the plasmon can be many eV wide, and another zero could have counted. Its energy hasn't been tested against measurement."], "structure": {"cell": {"a": 4.558, "c": 10.467}, "sites": [["Sr", "2g", 0, 0.5, 0.254], ["Ag", "1a", 0, 0, 0], ["Au", "1c", 0.5, 0.5, 0.5], ["Au", "1d", 0, 0, 0.5], ["Au", "2g", 0, 0.5, 0.8581], ["Zn", "1b", 0.5, 0.5, 0], ["Zn", "2g", 0, 0.5, 0.6177]], "relaxed_in": "r²SCAN", "starting_structure": "a calculated one from the Alexandria database"}, "values": {"unscreened_plasma_energy_of_free_electrons_eV": 5.32, "least_unscreened_plasma_energy_over_polarisations_eV": 4.53, "polarisation_of_plasmon_and_onset": "across c", "lowest_plasmon_eV": 8.09, "interband_onset_eV": null, "reflectance_percent": {"450 nm": 71, "550 nm": 73, "633 nm": 70, "650 nm": 70}, "permittivity_at_633_nm": {"ε1": -13, "ε2": 15}, "dip_in_reflectance": {"wavelength_nm": 630, "reflectance_percent": 70}, "interband_ε2": {"0.5 eV": 70, "0.75 eV": 36, "1 eV": 35, "1.25 eV": 29, "1.5 eV": 23, "2 eV": 14, "3 eV": 4.0, "5 eV": 4.2}, "plasmonic_quality_−ε1/ε2_at_633_nm": 0.89, "colour_CIELAB": {"L*": 88, "a*": -3, "b*": 1, "C*": 3}, "sunlight_absorbed_by_an_opaque_piece_percent": 26, "daylight_through_a_10_nm_film_percent": 31, "width_of_hyperbolic_range_eV": 0.0, "absorption_of_a_small_sphere_in_water_um2_per_um3": {"400 to 700 nm": 25, "700 to 1350 nm": 3.8}, "mean_interband_ε2_from_800_to_2500_nm": 36}, "ground_state": {"method": "r²SCAN", "program": "dft", "energy_above_hull_meV_per_atom": 32, "magnetic_order": "none"}, "notes_on_the_results": {"notes": ["The free electrons' plasma energy is 5.32 eV (5.7 across c and 4.5 along c). The plasmon is given for light polarised across c, where the crystal conducts best. That polarisation's ε₁ first rises through zero at 4.35 eV, but with an ε₂ of 3.2 that is too damped to count as a plasmon. With such a loss a zero counts only if its width is under a fifth of its energy, and this one's width is 3.80 eV. The lowest zero that is sharp, or has little loss, is the plasmon at 8.09 eV.", "Up to 8 eV, the mean ε₂ of the transitions between bands has a local peak of 4.6 at 5.4 eV. For light polarised across c, the ε₂ of the transitions between bands is already over 1 at 0.3 eV, the lowest energy that is looked at, so no onset is given. A clear window, in which it stays under 1 just above the plasmon, is looked for only where the plasmon lies under 5 eV.", "At 633 nm, depending on the polarisation, it reflects 69% across c and 72% along c, a contrast of 3 points.", "Between 0.5 and 5 eV, a small sphere of it in water absorbs with its most prominent peak at 3.44 eV, where its cross-section for each volume is 117 μm² per μm³ and ε is −2.9 + 2.1i for the polarisation that absorbs most. The sphere's plasmon needs ε₁ near −3.5 and a small ε₂.", "From 7.58 eV to 8 eV, the highest that is looked at, ε₁ is negative for one polarisation and positive for another, and that is the widest of several such stretches. But to count as hyperbolic it has to be larger in size than ε₂ in both, and no such range is 0.05 eV wide. Within that stretch it comes nearest at 7.98 eV, where ε is −0.07 + 1.8i across c and 0.08 + 2.0i along c."]}, "run_times": {"this_property": ["r²SCAN single point with independent-particle optics (10 atoms, 294 k-points, 147-point k-mesh for the optics, 151 bands, k·p interpolation between the k-points): 1.7 min on 4 vCPUs (AMD EPYC)."]}}